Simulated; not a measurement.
{"title": "On bare bixbyite In₂O₃(111), one In atom takes 1 OCH₃", "sort": "removal by an acid", "process": "A model of a step in thermal atomic layer etching. Materials and reagents are varied systematically, so this pair needn't be a known or workable etch.", "surface": "bare bixbyite In₂O₃(111). The reacting atom is one of the top In atoms, chosen for its low coordination. It starts with 5 O as neighbours.", "notation": "Each energy is that of its equation's right side less the left, so it's negative where energy is released. What isn't in square brackets is a gas.", "series": [{"series": "On oxides, a metal atom takes 1 OCH₃", "what_changes": "the surface", "here": "bare bixbyite In₂O₃(111)"}, {"series": "On the (111) face of a bixbyite oxide, a metal atom takes 1 OCH₃", "what_changes": "the compound", "here": "In₂O₃"}, {"series": "On bare bixbyite In₂O₃(111), one In atom takes 1 of an anionic ligand", "what_changes": "the ligand", "here": "OCH₃"}, {"series": "On bare bixbyite In₂O₃(111), one In atom takes one OCH₃ after another", "what_changes": "their number", "here": 1}], "method": {"slab": "The slab was cut from the bulk crystal, with 3 trilayers, of which the lowest is held. Its back is bare and relaxed. For this record DFT relaxed all but the 40 held atoms of the slab's 120 (In₄₈O₇₂), in a periodic cell of 14.32 by 14.32 Å at 120° (1.78 nm²) that is 27.5 Å high.", "dft": "Plane-wave PAW DFT in our DFT code, with a cutoff of 570 eV (around which the plane waves fade out), the Γ point alone, Gaussian smearing of 0.02 eV and a dipole correction. Each gas is one molecule in a box, at the same cutoff. Structures were converged on r²SCAN+rVV10's own forces, to 0.03 eV/Å unless a doubt says otherwise, by our optimiser, in which a learned potential only chooses the next point. Each energy is then a single point with a search for lower electronic states, magnetic ones included. The values in HSE06-D3(BJ), rev-vdW-DF2, RPBE and ωB97M-V are such single points on r²SCAN+rVV10's structures, and not those methods' own minima or saddles. RPBE has no dispersion term, so can put a state that dispersion binds, as it does a large adsorbed molecule, far too high.", "search": "Each changed surface was searched with the potential PET-MAD-S 1.6, learned from r²SCAN without spin, with D3(BJ) added, in 432 relaxations from random starts, short hot dynamics, ligands placed anew, hops of anions and hops of protons. Only forms in which every ligand is whole and bonded to the reacting atom, and no other metal atom has moved by over 1.6 Å, were counted. Those counts include a deeper search, from new starts and with more moves of anions, for the surface with 1 OCH₃ on its In atom and 1 H on its O atoms. Molecules' shapes and spins were searched with the learned potential OrbMol-v2. DFT relaxed the lowest one or few of each, and its own lowest is given. A lower form may exist."}, "known_errors": ["This sort missed our check against whether acetylacetone etches oxide powders continuously, a little or not at all, which tests only an order. Over 9 cases, the energy of an atom's whole removal from one flat face in r²SCAN+rVV10 put 7 of 20 like pairs (35%) in the measured order, where the mark was 75% and chance gives 50%. So these energies alone don't tell which oxides an acid etches. No other acid was tested. Split afterwards, 4 of 6 pairs of one valence were right, but only 3 of the other 14. The likely reason is that these energies lack the entropy of the gas that is used up, and so favour a metal that takes more ligands.", "A search with twice the effort and another seed led DFT to a form of one of the changed surfaces over 0.1 eV lower in 11 of 46 repeated cases (by up to 1.33 eV). Those repeats were made without any deeper search. On halides, slabs with 1.5 to 2.1 times the atoms changed 12 cases' energies by 0.076 eV on average (2.1% of their mean size), and by at most 0.22. VASP, on the same structures and where it found the same total moments, changed 26 cases' energies by 0.035 eV on average (1.3% of their mean size), and by at most 0.18. A finer k-mesh changed 24 cases' energies by 0.007 eV on average (0.2% of their mean size), and by at most 0.08.", "With two or more ligands on the atom, one search alone can miss a far lower form. ", "Molecules and crystals passed our check of the changes between like cases, against measured or tabulated enthalpies, which include the vibrations that these energies lack. r²SCAN+rVV10's mean errors, with their shares of the enthalpies' mean size, were 0.17 eV (5%) for 19 sublimations of halides, 0.10 eV (9%) for 13 gaseous dimers and adducts, 0.31 eV (33%) for 9 gas reactions that each exchange two to four F for Cl (half of it from InF₃ alone) and 0.33 eV (35%) for 4 reactions that form gaseous acetylacetonates. In the first two groups its values mostly lie above the enthalpies. On r²SCAN+rVV10's structures the four shares were 4, 8, 50 and 52% in HSE06-D3(BJ); 11, 10, 39 and 46% in rev-vdW-DF2; 43, 42, 41 and 53% in RPBE; 4, 5, 35 and 24% in ωB97M-V.", "Energies are electronic ones, extrapolated to no smearing, with no zero-point, thermal or entropy terms and no spin–orbit coupling. They hold for this slab and coverage, and the slab's size wasn't varied for this case.", "These are differences between minima. No barrier was calculated, nor any decomposition of the ligands, and each gas is the one written molecule, though some would condense or form larger ones."], "values": [{"quantity": "energy to take up the last ligand from its acid", "definition": "[the starting surface] + CH₃OH → [the surface with 1 OCH₃ on its In atom and 1 H on its O atoms]", "eV": {"r²SCAN+rVV10": -1.6, "HSE06-D3(BJ)": -1.45, "rev-vdW-DF2": -1.37, "RPBE": -0.77, "ωB97M-V": -1.62}, "agreement": "The 4 methods with dispersion agree on the sign, and span 0.25 eV, or 16% of r²SCAN+rVV10's value. RPBE, without dispersion, has the same sign as r²SCAN+rVV10."}], "notes": ["In the search for the surface with 1 OCH₃ on its In atom and 1 H on its O atoms, the learned potential met a form 0.21 eV below its own lowest, in which a ligand was no longer bonded to the reacting atom, and which DFT didn't calculate. That form was passed over, so the state may be metastable.", "With 1 OCH₃, 1 of the surface's own O has changed site. That state's energy includes this, on which the methods can differ much."], "states": {"about": "All of these are r²SCAN+rVV10's, unless a key names another method. An atom's number is its place in the cell, and a bonded neighbour is any atom within about 1.3 times the sum of the covalent radii. A slab's gap and edges are those of the whole thin slab at its k-points, surface states and underside included, so they aren't the material's own. The dipole is the whole cell's, and is positive where its positive end is on top. Numbers differ from state to state. Positions are those of the reacting atom, its ligands and their bonded neighbours, or of the atoms around a vacancy, with the vacuum along +z.", "each": [{"state": "the starting surface", "formula": "In₄₈O₇₂", "bonded_neighbours_Å": {"In107": "O116 2.10, O78 2.13, O109 2.13, O110 2.15, O89 2.30"}, "bonds_that_tie_it_to_the_surface_Å": {"In107": [2.1, 2.13, 2.13, 2.15, 2.3]}, "bader_charges_e": {"In107": 1.91}, "gap_eV": {"r²SCAN+rVV10": 1.42, "HSE06-D3(BJ)": 2.39}, "band_edges_from_the_vacuum_eV": {"r²SCAN+rVV10": {"highest_filled": -6.51, "lowest_empty": -5.09}, "HSE06-D3(BJ)": {"highest_filled": -7.19, "lowest_empty": -4.8}}, "dipole_e_Å": 0.0, "positions_Å": "O78 5.51 3.12 10.99; O89 3.23 4.23 12.35; In107 5.17 3.21 13.09; O109 6.97 2.15 13.48; O110 5.53 5.29 13.48; O116 3.66 1.83 13.58"}, {"state": "the surface with 1 OCH₃ on its In atom and 1 H on its O atoms", "formula": "In₄₈CH₄O₇₃", "other_starts_relaxed_by_dft_lie_higher_by_eV": [0.27, 0.86, 0.89, 0.99], "bonded_neighbours_Å": {"In107": "O110 2.10, O78 2.10, O109 2.12, O89 2.20, O122 2.24", "H121": "O116 0.96"}, "bonds_that_tie_it_to_the_surface_Å": {"In107": [2.1, 2.1, 2.12, 2.2]}, "ligands'_bonds_to_metal_atoms_Å": ["OCH₃: O122–In93 2.35, O122–In105 2.38, O122–In107 2.24"], "rise_from_its_starting_place_Å": -0.07, "bader_charges_e": {"In107": 1.91, "O122": -1.2, "sum over the ligands": -0.66}, "gap_eV": {"r²SCAN+rVV10": 1.41, "HSE06-D3(BJ)": 2.39}, "band_edges_from_the_vacuum_eV": {"r²SCAN+rVV10": {"highest_filled": -6.17, "lowest_empty": -4.76}, "HSE06-D3(BJ)": {"highest_filled": -6.85, "lowest_empty": -4.46}}, "dipole_e_Å": 0.33, "positions_Å": "O78 5.60 3.06 10.95; O89 3.35 3.99 12.18; In93 3.30 -0.20 12.79; In105 1.76 2.96 13.18; In107 5.25 3.27 13.02; O109 6.97 2.13 13.50; O110 5.50 5.29 13.49; O116 2.34 4.76 14.38; H121 2.05 4.98 15.27; O122 3.75 1.84 13.88; C123 3.92 1.58 15.29; H124 4.89 1.10 15.46; H125 3.88 2.53 15.84; H126 3.12 0.93 15.64"}, {"state": "CH₃OH", "formula": "CH₄O", "bonded_neighbours_Å": {"H1": "O2 0.96"}, "bader_charges_e": {"H1": 0.56, "O2": -1.11}}]}, "run_times": ["r²SCAN+rVV10 relaxation in our DFT code, with the learned potential PET-MAD choosing the steps, 7 runs (120 to 126 atoms): 43 to 361 s each on 16 vCPUs (AMD EPYC, Intel Xeon).", "r²SCAN+rVV10 single point in our DFT code, with a search for lower electronic states, 7 runs (120 to 126 atoms): 70 to 406 s each on 16 vCPUs (AMD EPYC, Intel Xeon).", "search for low forms with the learned potential PET-MAD and D3(BJ), 3 runs (122 to 126 atoms): 758 to 2,388 s each on 16 vCPUs (AMD EPYC).", "search for low forms with the learned potential PET-MAD and D3(BJ), 2 runs (120 to 122 atoms): 1,525 to 2,192 s each on 32 vCPUs (AMD EPYC).", "rev-vdW-DF2 single point in our DFT code, with a search for lower electronic states, 2 runs (120 to 126 atoms): 56 to 154 s each on 16 vCPUs (AMD EPYC, Intel Xeon).", "RPBE single point in our DFT code, with a search for lower electronic states, 2 runs (120 to 126 atoms): 35 to 125 s each on 16 vCPUs (AMD EPYC, Intel Xeon).", "HSE06-D3(BJ) single point in our DFT code, with a search for lower electronic states, 2 runs (120 to 126 atoms): 15 to 28 s each on one H100.", "ωB97M-V single point in our DFT code, with a search for lower electronic states (120 atoms): 31 s on one H200.", "ωB97M-V single point in our DFT code, with a search for lower electronic states (126 atoms): 50 s on one H100.", "search for a molecule's low forms with the learned potential OrbMol-v2 (6 atoms): 9 s on 8 vCPUs (Intel Xeon).", "r²SCAN+rVV10 relaxation of a molecule in our DFT code, with the learned potential OrbMol-v2 choosing the steps (6 atoms): 14 s on 16 vCPUs (AMD EPYC).", "r²SCAN+rVV10 single point of a molecule in our DFT code, with a search for lower electronic states (6 atoms): 38 s on 8 vCPUs (AMD EPYC).", "rev-vdW-DF2 single point of a molecule in our DFT code, with a search for lower electronic states (6 atoms): 20 s on 8 vCPUs (AMD EPYC).", "RPBE single point of a molecule in our DFT code, with a search for lower electronic states (6 atoms): 15 s on 8 vCPUs (AMD EPYC).", "HSE06-D3(BJ) single point of a molecule in our DFT code, with a search for lower electronic states (6 atoms): 24 s on 8 vCPUs (AMD EPYC).", "ωB97M-V single point of a molecule in our DFT code, with a search for lower electronic states (6 atoms): 80 s on 8 vCPUs (AMD EPYC)."]}